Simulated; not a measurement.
{"formula": "Rb2InNpBr6", "space_group": "P2_1/c", "property": "magnetic ground state among collinear orders", "method": {"name": "r²SCAN+U (U = 1 eV on Np)", "program": "dft", "known_error": "Our tests don't give its error for the magnetic order of a compound of Np or Pu, and it can choose the wrong order, or give one to a crystal that really has none."}, "notes": ["The moments are spins alone, and a site's is that within a sphere whose radius is about 0.4 of its atom's shortest bond.", "The values with spin–orbit coupling rest on a further run, with no atom moved and the spins started along c. All the others leave it out. A small change in an actinide's spin doesn't show that the coupling matters little.", "The moments on neptunium are the spins alone, without the orbital moment, which opposes the spin and is usually as large or larger. The real moments on neptunium, and their order, may be quite different, or they may vanish.", "This is the lowest state found from six collinear starts."], "caution": "Some of these results are doubtful; see the notes after them.", "structure": {"cell": {"a": 7.896, "b": 8.692, "c": 13.7, "beta": 123.04}, "sites": [["Rb", "4e", 0.2119, 0.0861, 0.7482], ["In", "2a", 0, 0, 0], ["Np", "2d", 0.5, 0, 0.5], ["Br", "4e", 0.1449, 0.1765, 0.4448], ["Br", "4e", 0.271, 0.7134, 0.4367], ["Br", "4e", 0.3877, 0.0473, 0.2622]], "relaxed_in": "r²SCAN+U (U = 1 eV on Np)", "starting_structure": "a calculated one from the Alexandria database"}, "values": {"magnetic_order": "ferromagnetic", "kind_of_order_is_decided_in_this_method": false, "net_moment_μB_per_formula_unit": 4.0, "magnetisation_T": 0.12, "site_moments_μB": {"Np": 3.77}, "with_spin_orbit": {"sizes_of_spin_moments_μB": {"Np": 3.65}, "net_spin_moment_μB_per_formula_unit": 3.88}, "without_it_on_the_same_k_points": {"sizes_of_spin_moments_μB": {"Np": 3.77}, "net_spin_moment_μB_per_formula_unit": 4.0}}, "ground_state": {"method": "r²SCAN+U", "program": "dft", "energy_above_hull_meV_per_atom": 32}, "notes_on_the_results": {"notes": ["The magnetic order is undecided, since the lowest states are too close to rank with confidence. One of them has opposed spins and no net moment, and the values are for another. The spins lie 7.9 Å or more apart and hardly couple, so they would be paramagnetic at all but the lowest temperatures.", "The electrons with a U may settle in several states, and this is the lowest that a search found in this cell."]}}